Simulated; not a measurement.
{"formula": "Sr2Ni", "space_group": "C2/m", "property": "relaxed structure and formation energy", "method": {"name": "r²SCAN+rVV10", "program": "dft", "known_error": "On layered crystals in our tests, it missed measured formation enthalpies by 0.08 eV per atom and volumes by 1.9% on average. Its competing phases and elements may have used any of our builds. Put on one zero, their energies agreed within 0.13 meV per atom in nine of ten, but about one magnetic run in fifty ended in another state."}, "notes": ["A learned potential took the relaxation's first steps, and DFT finished it. No distortion of lower symmetry was looked for, except any that an order of spins or orbitals brings, so the crystal may be unstable against one.", "In our tests the cohesive energies of 22 transition metals missed by 0.4 eV per atom on average, and a compound carries its elements' errors in proportion.", "The states at the Fermi level are averaged over about 0.1 eV.", "A label such as Sr1 counts that element's sites, in the structure's order."], "caution": "Some of these results are doubtful; see the notes after them.", "structure": {"cell": {"a": 14.343, "b": 4.107, "c": 7.972, "beta": 116.19}, "sites": [["Sr", "4i", 0.0194, 0, 0.2518], ["Sr", "4i", 0.2675, 0, 0.2204], ["Ni", "4i", 0.4124, 0, 0.9672]], "relaxed_in": "r²SCAN+rVV10", "before_relaxation": {"source": "a calculated one from the Alexandria database", "space_group": "C2/m", "cell": {"a": 14.451, "b": 4.144, "c": 7.998, "beta": 116.37}, "sites": [["Sr", "4i", 0.0194, 0, 0.2522], ["Sr", "4i", 0.2691, 0, 0.2208], ["Ni", "4i", 0.4102, 0, 0.9648]]}}, "values": {"formation_energy_eV_per_atom": null, "cohesive_energy_eV_per_atom": 2.84, "band_gap_eV": 0.0, "states_at_fermi_level_per_eV_per_atom": 0.45, "unenhanced_sommerfeld_coefficient_mJ_per_K2_per_mol_of_atoms": 1.06, "density_g_per_cm3": 3.69, "volume_Å3_per_atom": 35.11, "magnetic_order": "antiferromagnetic", "kind_of_order_is_decided_in_this_method": false, "net_moment_μB_per_formula_unit": 0.0, "dimensions_of_bonding": 2, "is_polar": false, "nearest_neighbours_Å": {"Ni–Ni": 2.33, "Sr–Ni": 2.94}, "neighbours": {"Sr1": "4 Ni (2 at 2.94 and 2 at 3.12 Å) and 1 Sr at 3.68 Å", "Sr2": "3 Ni (2 at 3.12 and 1 at 3.48 Å) and 3 Sr (1 at 3.68 and 2 at 3.91 Å)", "Ni": "1 Ni at 2.33 Å and 7 Sr (2 at 2.94, 4 at 3.12 and 1 at 3.48 Å)"}, "energy_above_hull_meV_per_atom": null}, "notes_on_the_results": {"notes": ["The energy above the hull has no value, since the competing phases weren't searched for spins that no one atom holds, which could lower them too. Nor were the elements, so the formation energy, which such spins could change by much of its size, has no value either. Another structure of this formula, one from Alexandria in space group C2/m too but with its atoms arranged differently, lies 75 meV per atom below the crystal's state without spin.", "The strongest bonds, judged by their lengths, form layers, and the shortest contact between those is Sr–Sr at 4.23 Å.", "The magnetic order is undecided, since the lowest states are too close to rank with confidence. The spin density's absolute value adds up to 0.37 μB per formula unit, and the moments within atomic spheres, without their signs, to 0.01. Before it's relaxed, this state lies 1.4 meV per atom below the one without spin, and 1.5 on a finer k-mesh. Another pattern of the spins is too close in energy to rank, so the pattern is in doubt, and with it the bands near the Fermi level. DFT often gives a metal weak moments that the real one lacks, so this one's may not be real.", "The Sr–Sr contact of 4.23 Å isn't counted as a bond, but is at most 5% longer than the bonds in Sr metal, so the crystal's bonding may well be three-dimensional after all."]}, "run_times": {"relaxation_and_ground_state": ["The learned potential PET-OMat, first guess at the structure, which DFT may not use (6 atoms): 9 s on 4 vCPUs (AMD EPYC).", "r²SCAN+rVV10 single point, 4 runs (6 atoms): from 13 s (192 k-points, light settings) to 52 s (48 k-points, spin-polarised) on 4 vCPUs (Intel Xeon), summing to 1.9 min.", "r²SCAN+rVV10 single point, 8 runs (spin-polarised, light settings): from 11 s (6 atoms, 200 k-points) to 45 s (12 atoms, 96 k-points) on 16 vCPUs, summing to 2.5 min.", "r²SCAN+rVV10 relaxation, 3 runs (6 atoms): from 7 s (200 k-points, 3 steps) to 52 s (441 k-points, 5 steps) on 16 vCPUs (Intel Xeon), summing to 69 s.", "r²SCAN+rVV10 single point, 19 runs: from 22 s (12 atoms, 40 k-points, spin-polarised, light settings) to 13 min (12 atoms, 216 k-points, spin-polarised) on 4 vCPUs (Intel Xeon), summing to 35 min.", "r²SCAN+rVV10 single point (12 atoms, 576 k-points, spin-polarised): 2.9 min on 16 vCPUs (Intel Xeon).", "r²SCAN+rVV10 relaxation (12 atoms, 216 k-points, spin-polarised, 4 steps): 91 s on 16 vCPUs (Intel Xeon).", "r²SCAN+rVV10 single point with band energies (12 atoms, 216 k-points, bands at 183 k-points, spin-polarised): 46 s on 16 vCPUs (Intel Xeon).", "Together these used 4.8 vCPU-hours."]}}